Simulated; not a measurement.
{"formula": "C15H10BrClO", "space_group": "P-1", "property": "effective masses", "method": {"name": "r²SCAN+rVV10 without spin–orbit coupling or phonons, as the bare bands' conductivity masses, averaged over each edge's carriers at 300 K", "program": "The DFT code and BoltzTraP2 26.3.1"}, "notes": ["A carrier's mass is the harmonic mean over directions.", "The distance to the next band is the least at one k-point, among the states within 0.1 eV of the edge.", "A density-of-states mass gives the effective density of states at 300 K, and can lie under the conductivity mass where a band isn't parabolic.", "Values are capped at 50 mₑ. A heavier mass is only rough, and the interpolation's noise can make it far too light.", "Coordinates of k are in the reciprocal axes of the conventional cell.", "The remaining notes are on the crystal's structure and ground state.", "In a crystal of molecules, the gap in r²SCAN+rVV10 was typically 35 to 45% narrower than by G₀W₀ in our tests."], "values": {"electron_mass_mₑ": 6.0, "electron_masses_by_direction_mₑ": {"at 11° from [1−10]": 2.5, "at 23° from [110]": 12, "along c": "over 50"}, "electron_density_of_states_mass_mₑ": 5.4, "effective_density_of_conduction_states_at_300_K_per_cm3": 3.2e+20, "conduction_bottom_at": "zone-boundary point k = (0.5, 0.5, 0.5)", "distance_to_the_next_conduction_band_eV": 0.44, "hole_mass_mₑ": 8.3, "hole_masses_by_direction_mₑ": {"at 16° from [110]": 4.3, "at 23° from the normal to the bc plane": 12, "at 5° from c": 20}, "hole_density_of_states_mass_mₑ": 5.1, "effective_density_of_valence_states_at_300_K_per_cm3": 2.9e+20, "valence_top_at": "zone-boundary point k = (0.5, 0.5, 0.5)", "distance_to_the_next_valence_band_eV": 0.11}, "structure": {"cell": {"a": 5.872, "b": 7.126, "c": 14.536, "alpha": 87.69, "beta": 83.48, "gamma": 87.53}, "sites": [["C", "2i", 0.0017, 0.0576, 0.1594], ["C", "2i", 0.1027, 0.0852, 0.3418], ["C", "2i", 0.1046, 0.9825, 0.6771], ["C", "2i", 0.155, 0.9998, 0.7677], ["C", "2i", 0.2025, 0.509, 0.7551], ["C", "2i", 0.2121, 0.1286, 0.176], ["C", "2i", 0.2526, 0.4435, 0.8421], ["C", "2i", 0.2603, 0.1379, 0.268], ["C", "2i", 0.3437, 0.2342, 0.0138], ["C", "2i", 0.363, 0.6484, 0.2235], ["C", "2i", 0.365, 0.494, 0.6783], ["C", "2i", 0.3805, 0.1923, 0.1022], ["C", "2i", 0.4193, 0.5847, 0.3095], ["C", "2i", 0.4674, 0.7065, 0.0545], ["C", "2i", 0.4704, 0.3645, 0.8532], ["H", "2i", 0.0388, 0.9544, 0.911], ["H", "2i", 0.0349, 0.5721, 0.7465], ["H", "2i", 0.1401, 0.0951, 0.4126], ["H", "2i", 0.1224, 0.4562, 0.9008], ["H", "2i", 0.174, 0.2272, 0.9918], ["H", "2i", 0.1949, 0.7098, 0.2142], ["H", "2i", 0.3154, 0.0583, 0.7799], ["H", "2i", 0.3251, 0.5423, 0.6102], ["H", "2i", 0.4227, 0.1912, 0.2817], ["H", "2i", 0.448, 0.7877, 0.8793], ["O", "2i", 0.2656, 0.7166, 0.0387], ["Br", "2i", 0.1972, 0.602, 0.4151], ["Cl", "2i", 0.3061, 0.0473, 0.5864]], "relaxed_in": "r²SCAN+rVV10", "starting_structure": "a measured one from the Crystallography Open Database"}, "ground_state": {"method": "r²SCAN+rVV10", "program": "dft", "energy_above_hull_meV_per_atom": 217, "magnetic_order": "none"}, "notes_on_the_results": {"notes": ["Electrons, whose edge lies at the zone-boundary point k = (0.5, 0.5, 0.5): 2.52 mₑ at 11° from [1−10], 11.5 at 23° from [110] and 55 along c, with a harmonic mean of 5.98. Their density-of-states mass, with all bands and valleys, is 5.43 mₑ. At the edge's own wavevector, the next band lies 0.62 eV higher. Among the states within 0.1 eV of the edge, that vertical distance falls to about 0.44 eV."], "on_the_method": {"known_error": "We have no test on crystals of molecules or on bands as narrow as its electrons' and holes', whose masses depend strongly on the functional, and whose real carriers often hop as small polarons."}}, "run_times": {"this_property": ["r²SCAN+rVV10 single point with band energies, 5 runs (56 atoms, 16 k-points): from 19 s (bands at 20 k-points) to 54 s (bands at 320 k-points) on 16 vCPUs, summing to 3.2 min.", "BoltzTraP2, band interpolation and Boltzmann transport (56 atoms, 6 bands, 294 irreducible k-points): 4 s on 4 vCPUs (AMD EPYC).", "Together these used 51 vCPU-minutes."]}}